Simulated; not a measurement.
{"formula": "Sr2V0.25Ti0.75O4", "space_group": "I4/mmm", "property": "random alloy", "of": {"alloy": "Sr2V1-xTixO4", "x": 0.75}, "method": {"name": "r²SCAN+U (U = 1.4 eV on Ti and 1 eV on V) on a special quasirandom cell of 112 atoms, at 0 K and without the entropy of mixing; the gap is HSE06's without spin–orbit coupling, from that cell's highest filled level to its lowest empty one", "program": "The DFT code, and icet 4.0 for the arrangement", "known_error": "In our tests on seven magnetic oxides of Ti or V, HSE06's gap was 0.9 to 2.2 eV wider than the measured one."}, "notes": ["The gap is that of one small arrangement, whose outermost levels may lie on a few atoms, so it can differ in a larger cell.", "In our tests two codes' mixing energies differed by up to 1.3 meV per atom, which here would be 0.05 eV in the interaction parameter.", "HSE06 can hold up the moments of an open d shell, and open a false gap in a compound that is really a metal, or make a real gap far too wide.", "r²SCAN+U can choose the wrong magnetic order for an end member, or give one to a crystal that really has none.", "The cell holds only 4 V atoms, so it is a rough stand-in for a random alloy.", "The distances are means over each shared site's 6 nearest atoms.", "The formation energy is relative to fcc Sr (ferromagnetic in r²SCAN, unlike the real metal; the moments lower that metal by about 8 meV per Sr atom), Ti's fitted energy, V's fitted energy and O₂'s fitted energy."], "caution": "Some of these results are doubtful; see the notes after them.", "structure": {"cell": {"a": 3.893, "c": 12.516}, "sites": [["Sr", "4e", 0, 0, 0.3557], [{"V": 0.25, "Ti": 0.75}, "2a", 0, 0, 0], ["O", "4c", 0, 0.5, 0], ["O", "4e", 0, 0, 0.1573]], "relaxed_in": "r²SCAN+U", "starting_structure": "one between the relaxed Sr2VO4 and Sr2TiO4, both begun in the structure of Sr2VO4, which is a measured one from the Crystallography Open Database"}, "values": {"band_gap_eV": 2.73, "mixing_energy_meV_per_atom": -1.6, "interaction_parameter_eV_per_shared_site": -0.06, "formation_energy_eV_per_atom": -3.282, "net_spin_moment_μB_per_atom": 0.0, "mean_sizes_of_spin_moments_in_atomic_spheres_μB": {"V": 0.76}, "density_g_per_cm3": 5.04, "volume_Å3_per_atom": 13.55, "volume_above_vegards_law_percent": 0.0, "mean_nearest_neighbour_distances_Å": {"V–O": 1.93, "Ti–O": 1.96}}, "ground_state": {"method": "r²SCAN+U", "program": "dft", "energy_above_hull_meV_per_atom": 0}, "notes_on_the_results": {"notes": ["The cell's spins were started in the antiferromagnetic order that was found for Sr2VO4, with its ions' orbitals filled as in the end members. No other start was tried, so a lower state may exist, and a real alloy's spins may be disordered. The mixing energy is taken from each end member's own lowest state, which for Sr2TiO4 has no moments.", "A U can give moments to a compound with one d electron that really has none, as it does the metal SrVO₃, and VO₂, whose ions really pair. An end member here has similarly small moments, so the alloy's values may share that doubt.", "The structure is the supercell's average, in Sr2VO4's symmetry, and the atoms lie up to 0.07 Å from its sites. A learned potential took the relaxation's first steps, and DFT finished it."]}, "run_times": {"this_property": ["r²SCAN+U single point, 20 runs: from 5 s (7 atoms, 100 k-points, spin-polarised) to 1.9 min (14 atoms, 256 k-points, spin-polarised) on 4 vCPUs, summing to 7.6 min.", "r²SCAN+U single point (14 atoms, 144 k-points, spin-polarised, light settings): 7 s on 16 vCPUs (AMD EPYC).", "r²SCAN+U single point (14 atoms, 50 k-points, spin-polarised): 3 s on one H100 GPU.", "r²SCAN+U search for the lowest filling of the orbitals, 5 runs (spin-polarised, light settings): from 4 s to 21 min (both of those: 14 atoms, 3×3×3 k-mesh) on 4 vCPUs, summing to 27 min.", "r²SCAN+U relaxation, 2 runs (spin-polarised): 24 s (7 atoms, 243 k-points, 7 steps) and 77 s (14 atoms, 120 k-points, 16 steps) on 4 vCPUs (Intel Xeon).", "r²SCAN+U relaxation, 2 runs (14 atoms, spin-polarised): 4 s (120 k-points, 3 steps) and 4 s (200 k-points, 6 steps) on one H100 GPU.", "r²SCAN+U relaxation, 2 runs (14 atoms, spin-polarised): 17 s (200 k-points, 2 steps) and 40 s (120 k-points, 14 steps) on 16 vCPUs (AMD EPYC).", "r²SCAN+U single point (14 atoms, 48 k-points, spin-polarised): 49 s on 4 vCPUs (Intel Xeon Platinum 8375C).", "r²SCAN+U single point with band energies, 3 runs (14 atoms, 200 k-points, spin-polarised): from 22 s (bands at 17 k-points) to 68 s (bands at 128 k-points) on 4 vCPUs (Intel Xeon), summing to 2.1 min.", "The learned potential PET-MAD, first guess at the structure, which DFT may not use (7 atoms): 16 s on 4 vCPUs (AMD EPYC).", "r²SCAN+U single point, 2 runs (7 atoms): 8 s (100 k-points, spin-polarised) and 11 s (400 k-points) on 4 vCPUs (AMD EPYC).", "r²SCAN+U single point (112 atoms, 48 k-points, spin-polarised): 11 min on 16 vCPUs (AMD EPYC).", "r²SCAN+U relaxation (7 atoms, 100 k-points, 5 steps): 8 s on 4 vCPUs (AMD EPYC).", "r²SCAN+U relaxation (112 atoms, 18 k-points, spin-polarised, 7 steps): 9.8 min on 16 vCPUs (AMD EPYC).", "r²SCAN+U single point with band energies, 2 runs (7 atoms, 400 k-points): 8 s (bands at 21 k-points) and 10 s (bands at 60 k-points) on 4 vCPUs (AMD EPYC).", "r²SCAN+U single point with band energies, 2 runs (112 atoms, 48 k-points, spin-polarised): 21 min (bands at 51 k-points) and 22 min (bands at 54 k-points) on 16 vCPUs (AMD EPYC).", "The learned potential PET-OMat, relaxations of the shaken end members, with the choice of their supercell (112 atoms): 50 s on 4 vCPUs (AMD EPYC).", "icet and the learned potential PET-OMat, search for a special quasirandom structure, and its relaxation to start DFT from (112 atoms): 35 s on 4 vCPUs (AMD EPYC).", "HSE06 single point with band energies (112 atoms, 4 k-points, bands at 3 k-points, spin-polarised): 6.8 min on 32 vCPUs (AMD EPYC).", "Together these used 24 vCPU-hours and 11 s of an H100.", "Its runs, timed or not, include those on its pure end members."]}}